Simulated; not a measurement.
{"formula": "Y2Pt2Cu", "space_group": "Immm", "property": "electric field gradients and quadrupole couplings", "method": {"name": "r²SCAN", "program": "dft", "known_error": "These runs use's own PAW data, which differ from the ground state's."}, "notes": ["The gradients are for atoms at rest. Vzz is the tensor's principal value of largest size. A coupling is the size of eQVzz/h, for the isotope's tabulated quadrupole moment Q (Stone, IAEA, INDC(NDS)-0833, 2021).", "Spin–orbit coupling is left out, which can move the gradients at and beside Pt. In our tests it moved some heavy elements' by next to nothing, and Bi's in Bi₂Se₃ by over half.", "We haven't compared a gradient at Pt with measurement, so the known error doesn't cover it."], "caution": "Some of these results are doubtful; see the notes after them.", "values": {"sites": {"Y": {"Vzz_1e21_V_per_m2": -4.88, "asymmetry": 0.52}, "Pt": {"Vzz_1e21_V_per_m2": 36.4, "asymmetry": 0.5, "Vzz_axis": "along c"}, "Cu": {"Vzz_1e21_V_per_m2": 7.57, "asymmetry": 0.47, "isotope": "63Cu", "quadrupole_coupling_size_MHz": 40.3, "highest_NQR_line_MHz": 20.9}}}, "structure": {"cell": {"a": 4.268, "b": 5.699, "c": 8.254}, "sites": [["Y", "4i", 0, 0, 0.3008], ["Pt", "4g", 0, 0.2595, 0], ["Cu", "2b", 0, 0.5, 0.5]], "relaxed_in": "r²SCAN", "starting_structure": "a calculated one from the Alexandria database"}, "ground_state": {"method": "r²SCAN", "program": "dft", "energy_above_hull_meV_per_atom": 61, "magnetic_order": "none"}, "notes_on_the_results": {"notes": ["By Löwdin's projections in the DFT code, Pt's d orbitals hold 9.05 electrons, and dxy + dx²−y² − (dxz + dyz)/2 − dz² is −0.03, with z along the axis of Vzz. These counts move charge from anions to cations, so they compare only between sites with like neighbours, and to about 0.03 electron. A positive imbalance makes Vzz more positive, but uneven p orbitals, which aren't counted, often outweigh it.", "The gradient at Pt is what is left of large parts that cancel.", "At Y and Cu, a coarser mesh of k-points may change the gradient by up to a quarter, or by 0.04 × 10²¹ V/m² where it is small."]}, "run_times": {"this_property": ["r²SCAN single point with electric field gradients (5 atoms, 4,000 k-points): 84 s on 4 vCPUs (Intel Xeon).", "r²SCAN single point with electric field gradients on a coarser k-mesh as a check (5 atoms, 1,944 k-points): 35 s on 4 vCPUs (Intel Xeon).", "r²SCAN single point (5 atoms, 864 k-points): 23 s on 4 vCPUs (Intel Xeon).", "Together these used 9.5 vCPU-minutes."]}}